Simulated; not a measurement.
{"formula": "InVO4", "space_group": "I4_1/amd", "property": "relaxed structure and formation energy", "method": {"name": "r²SCAN", "program": "dft", "known_error": "On oxides and halides in our tests, it missed measured formation enthalpies by 0.07 eV per atom and volumes by 1% on average. Its competing phases and elements may have used any of our builds. Put on one zero, their energies agreed within 0.13 meV per atom in nine of ten, but about one magnetic run in fifty ended in another state."}, "notes": ["A learned potential took the relaxation's first steps, and DFT finished it. No distortion of lower symmetry was looked for, except any that an order of spins or orbitals brings, so the crystal may be unstable against one.", "The hull is built from a list of measured and predicted phases of these elements, in the same method. Most of those were relaxed by a learned potential and then loosely by DFT, which in a few left the potential's cell as it was.", "In our tests the cohesive energies of 22 transition metals missed by 0.4 eV per atom on average, and a compound carries its elements' errors in proportion.", "The formation energy is relative to tetragonal In, bcc V and O₂ molecules.", "In our tests on thirteen oxides of pentavalent V, the gap in r²SCAN was from 13% narrower than the measured one to 30% wider, and more often wider."], "values": {"formation_energy_eV_per_atom": -2.22, "energy_above_hull_meV_per_atom": 61, "cohesive_energy_eV_per_atom": 5.29, "band_gap_eV": 3.01, "gap_is_direct": true, "least_direct_gap_eV": 3.01, "density_g_per_cm3": 5.2, "volume_Å3_per_atom": 12.22, "magnetic_order": "none", "dimensions_of_bonding": 3, "is_polar": false, "nearest_neighbours_Å": {"V–O": 1.71, "In–O": 2.14}, "neighbours": {"In": "8 O (4 at 2.14 and 4 at 2.48 Å)", "V": "4 O at 1.71 Å [VO₄ tetrahedron, angles 102 to 113°]", "O": "1 V at 1.71 Å and 2 In at 2.14 and 2.48 Å"}, "shortest_distances_of_other_pairs_Å": {"In–V": 3.17, "In–In": 3.75, "V–V": 3.75}, "lowest_mixture_of_other_formulas": [{"formula": "InV3O9", "space_group": "C2/c", "share_of_atoms": 0.722, "formation_energy_eV_per_atom": -2.385, "structure_is_from": "Alexandria"}, {"formula": "In2O3", "space_group": "Ia-3", "share_of_atoms": 0.278, "formation_energy_eV_per_atom": -1.851, "structure_is_from": "the Materials Project"}], "energy_above_that_mixture_meV_per_atom": 17}, "measured": ["Measured on InVO4 (phase not stated): density 4.61 g/cm³ (crystalline phase).", "Measured on VInO4 (Cmcm): volume 13.53 Å³/atom (diffraction)."], "structure": {"origin_choice": 2, "cell": {"a": 6.807, "c": 6.33}, "sites": [["In", "4a", 0, 0.75, 0.125], ["V", "4b", 0, 0.25, 0.375], ["O", "16h", 0, 0.0551, 0.2051]], "relaxed_in": "r²SCAN", "before_relaxation": {"source": "a calculated one from the Open Quantum Materials Database", "space_group": "I4_1/amd", "origin_choice": 2, "cell": {"a": 6.842, "c": 6.335}, "sites": [["In", "4a", 0, 0.75, 0.125], ["V", "4b", 0, 0.25, 0.375], ["O", "16h", 0, 0.0545, 0.2023]]}}, "notes_on_the_results": {"notes": ["Through its 8 O, In shares edges with 4 In and 2 V, and corners with 4 V. Through its 4 O, V shares edges with 2 In, and corners with 4 In.", "The crystal lies 61 meV per atom above another structure of this formula, a measured one (COD 2106117) in space group Cmcm. That structure has a formation energy of −2.281 eV per atom and 13.6 Å³ per atom, and is listed with 12 atoms in its primitive cell. On its own mesh of k-points, that structure's gap is 3.6 eV in r²SCAN.", "No moments survive from a start with parallel spins.", "The band gap is direct, at Γ."]}, "run_times": {"relaxation_and_ground_state": ["The learned potential PET-OMat, first guess at the structure, which DFT may not use (12 atoms): 9 s on 4 vCPUs (AMD EPYC).", "r²SCAN single point, 2 runs (12 atoms): 8 s (4×4×4 k-mesh, spin-polarised) and 8 s (256 k-points) on 4 vCPUs (AMD EPYC).", "r²SCAN relaxation (12 atoms, 4×4×4 k-mesh, 6 steps): 10 s on 4 vCPUs (AMD EPYC).", "r²SCAN single point with band energies, 2 runs (12 atoms, 4×4×4 k-mesh): 6 s (bands at 3 k-points) and 10 s (bands at 60 k-points) on 4 vCPUs (AMD EPYC).", "Together these used 3.4 vCPU-minutes."]}}